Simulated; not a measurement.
{"step": "Ti(cyclo[CCHCHCHCH])(N(CH3)2)3* → Ti(N(CH3)2)3* + cyclo[CCHCHCHCH]*", "face": "TiSi(210)", "about": "Part of a network of reactions for the thermal atomic layer deposition of TiSi on itself. The slab was cut from the crystal at rev-vdW-DF2's lattice (a = 6.520, b = 3.632, c = 4.994 Å), and is 8.2 Å thick, with its lowest 56% of atoms held and Si outermost. In rev-vdW-DF2 it had the lowest surface energy of 38 endings of 9 low-index faces that aren't polar, each in its smallest cell, at chemical potentials midway between those of the film's equilibria with its two neighbouring solids. In rev-vdW-DF2's tests of this slab with Cl, CO and an adatom, a finer k-mesh than the energies' moved an energy of adsorption by up to 0.005 eV (0.3%), a wider cell (where the site was the same) by 0.006 eV (0.4%), and more held layers by 0.03 eV (1.6%), where the percentages are of those energies' mean size.", "method": "Plane-wave PAW DFT in our DFT code. rev-vdW-DF2 made the structures and vibrations, from starts that learned potentials proposed, and r²SCAN+rVV10, optB88-vdW and RPBE are single points on those structures. optB88-vdW is close kin to rev-vdW-DF2, so their agreement shows little, and RPBE has no dispersion, so it binds large fragments too weakly. A star marks what is adsorbed. Each fragment is alone in its cell on a clean face, where a film that grows is crowded and rough. Energies are electronic, with no zero-point energy unless they say so. The slab is Ti64Si64, with its lowest 72 atoms held, in a cell of 1.95 nm² by 27.5 Å, with a dipole correction. Its k-mesh is 2×2 shifted for structures and 2×2 shifted for energies, which are extrapolated from a Gaussian smearing of 0.2 eV. Each energy had a search for lower electronic states. rev-vdW-DF2's also tested for a magnet, and the other methods have spin only where it found one. Wavenumbers are with the slab held still, so by the reduced mass the stretch of a bond to one of its atoms is too low, by up to about half where that atom is much the lighter. Reactants and products are each at their lowest found, and apart, from runs that aren't among those timed here. Atoms count as bonded within 1.22 times the sum of their covalent radii plus 0.1 Å, and hollows of different stacking aren't told apart.", "search": "The learned potential PET-MAD began 32 scans, and refined the lowest, which it also tried at 24 other places. Another learned potential climbed from 32 copies of the lowest tops. DFT tried 3 of the lowest paths, and a lower one may exist. Moves between sites and conformers are taken to be faster than the step. One calculator jumped between all these structures, which is the likely cause of any warning on its trajectory's energy.", "known_errors": ["Against 15 barriers of small molecules on Ru, Rh, Ir and NiAl, derived from measurements (three are those of functionals that match molecular beams, one of them RPBE), the mean absolute error was 0.41 eV (46% of the mean size) in rev-vdW-DF2, 0.50 (55%) in r²SCAN+rVV10, 0.35 (39%) in optB88-vdW and 0.16 (18%) in RPBE. On average rev-vdW-DF2 put the 7 from the gas 0.56 eV (77%) too low, the 5 splittings on the surface 0.29 eV (31%) too low and the 3 recombinations 0.28 eV (22%) too high. In rev-vdW-DF2, 29 differences between them of over 0.2 eV (0.87 on average) were 58% off, and 86% had the right sign. So rev-vdW-DF2 missed our pass mark (0.2 eV and 25%, with differences under 50% off and 85% right in sign). RPBE met it. Trends between faces are barely tested. No measured case had a halogen, a precursor or a large ligand, or was on Mo or a silicide.", "In all 26 whole reactions that were checked against tabulated enthalpies (of metal halides, carbonyls and RuO₄), all four methods put the way from the gaseous precursor to the film too far uphill, by a mean 1.6 to 1.9 eV a molecule (47% to 57% of the mean size). Their spread doesn't show this error, and how it's shared among the steps is unknown.", "A random 162 steps were searched again on PET-MAD alone, about three times as hard and from another seed. In rev-vdW-DF2 its top was over 0.1 eV lower (about 14% of a typical barrier) in 24, and that much higher in 11. Only 10 of the lower ones were converged saddles that lead to the products, and those were at most 0.5 eV lower.", "As a test of the program alone, VASP made r²SCAN+rVV10 single points on the same structures for 1099 steps of smaller fragments without spin. Its barriers differed from our DFT code's by a mean 0.004 eV (0.6% of their mean size), and by at most 0.03."], "outcome": "The top is a saddle that was converged on DFT's forces, with a negative curvature along its mode. DFT relaxations from its two sides gave the structures before and after it. Those could stop at 0.05 eV/Å, so either may be a shelf and no true minimum.", "top_above_the_reactants_eV": {"rev-vdW-DF2": 0.95, "r²SCAN+rVV10": 0.99, "optB88-vdW": 0.95, "RPBE": 0.86, "range": "0.13 eV, 14% of their mean size (0.04 eV without RPBE)"}, "reaction_energy_eV": {"rev-vdW-DF2": -0.54, "r²SCAN+rVV10": -0.56, "optB88-vdW": -0.51, "RPBE": -0.48, "range": "0.08 eV, 15% of their mean size (0.05 eV without RPBE)", "signs": "agree"}, "rates": {"about": "By transition-state theory, at kT/h over the highest in free energy of the top and the two sides, with no tunnelling, diffusion or count of equivalent paths. Where two fragments meet, a constant is per site, and is to be multiplied by both coverages. The adsorbate's atoms vibrate harmonically on a rigid slab, with imaginary modes and those under 50 cm⁻¹ raised to that, which understates the entropy of what is loosely bound.", "°C": [200, 300, 400], "forward": {"rev-vdW-DF2_zero_point_change_to_the_top_eV": 0.02, "rev-vdW-DF2_prefactor_over_the_top_at_300_°C_per_s": "1.4e+12", "log10_rate_constant_per_s": {"rev-vdW-DF2": [1.9, 3.7, 4.9], "r²SCAN+rVV10": [1.5, 3.3, 4.6], "optB88-vdW": [1.9, 3.7, 4.9], "RPBE": [2.8, 4.4, 5.5], "range": [1.3, 1.1, 0.9], "range_without_RPBE": [0.4, 0.4, 0.3]}}, "backward": {"rev-vdW-DF2_zero_point_change_to_the_top_eV": 0.01, "rev-vdW-DF2_prefactor_over_the_top_at_300_°C_per_s": "5.4e+12", "log10_rate_constant_per_s": {"rev-vdW-DF2": [-3.2, -0.4, 1.6], "r²SCAN+rVV10": [-3.9, -0.9, 1.1], "optB88-vdW": [-2.9, -0.2, 1.8], "RPBE": [-1.7, 0.8, 2.6], "range": [2.2, 1.7, 1.5], "range_without_RPBE": [1.0, 0.7, 0.7]}}}, "in_rev-vdW-DF2": {"apart": {"Ti(cyclo[CCHCHCHCH])(N(CH3)2)3*": "Ti to 1 Si and 1 Ti; N to 1 Ti; C to 1 Si and 1 Ti; C to 1 Ti (×4)", "Ti(N(CH3)2)3*": "Ti to 2 Si and 2 Ti; N to 1 Ti (×2)", "cyclo[CCHCHCHCH]*": "C to 1 Si and 1 Ti; C to 1 Ti (×4)"}, "along_the_path": {"before": {"eV_against_the_top_on_the_structures_mesh": -0.93, "parting_Ti1–C29_Å": 2.27, "bonded": "Ti to 1 Si and 1 Ti; N to 1 Ti; C to 1 Si and 1 Ti; C to 1 Ti (×4)"}, "top": {"eV_against_the_top_on_the_structures_mesh": 0.0, "parting_Ti1–C29_Å": 3.54, "bonded": "Ti to 1 Si and 2 Ti; N to 1 Ti; C to 1 Si and 1 Ti; C to 1 Ti (×4)"}, "after": {"eV_against_the_top_on_the_structures_mesh": -1.18, "parting_Ti1–C29_Å": 4.15, "bonded": "Ti to 1 Si and 3 Ti; N to 1 Ti (×2); C to 1 Si and 1 Ti; C to 1 Ti (×4)"}}, "at_the_top": {"bonds_to_the_slab_Å": {"Ti1–Si(s)": [3.04], "Ti1–Ti(s)": [3.22, 3.29], "N24–Ti(s)": [2.22], "C29–Si(s)": [1.87], "C29–Ti(s)": [2.23], "C30–Ti(s)": [2.34], "C32–Ti(s)": [2.47], "C34–Ti(s)": [2.44], "C36–Ti(s)": [2.3]}, "own_bonds_Å": {"Ti1–N6": 1.94, "C2–N6": 1.46, "N6–C7": 1.46, "Ti1–N15": 1.92, "C11–N15": 1.45, "N15–C16": 1.46, "Ti1–N24": 2.04, "C20–N24": 1.48, "N24–C25": 1.48, "C29–C30": 1.43, "C30–C32": 1.42, "C32–C34": 1.42, "C29–C36": 1.44, "C34–C36": 1.43}, "bader_charge_e": -1.06, "bader_charges_e": {"Ti1": 1.72, "C2": 0.32, "N6": -1.08, "C7": 0.33, "C11": 0.34, "N15": -1.13, "C16": 0.3, "C20": 0.3, "N24": -1.17, "C25": 0.26, "C29": -0.83, "C30": -0.15, "C32": -0.11, "C34": -0.13, "C36": -0.24}, "work_function_eV": {"clean": 4.58, "with_it": 3.63}, "d_band_centre_of_the_bonded_atoms_when_clean_eV": 1.03, "largest_move_of_a_slab_atom_Å": 0.33, "wavenumbers_cm-1": "36i 58 68 73 95 109 110 121 137 141 149 179 187 195 198 205 207 220 222 240 258 259 270 285 301 311 319 320 342 351 383 406 436 495 541 563 583 639 785 798 821 832 873 879 885 907 935 998 1011 1020 1021 1037 1046 1049 1050 1055 1083 1095 1102 1104 1108 1118 1122 1159 1191 1211 1225 1294 1323 1369 1379 1381 1388 1393 1394 1398 1404 1407 1410 1417 1420 1426 1429 1432 1438 1442 1448 1452 1456 2840 2849 2867 2872 2873 2878 2889 2896 2900 2905 2911 2920 2946 2946 2971 3028 3028 3061 3092 3116 3127 3137", "structure_Å": "Ti1 0.00 0.00 2.23; C2 2.24 -0.22 4.35; H3 2.25 -0.98 5.16; H4 2.82 -0.59 3.51; H5 2.74 0.68 4.74; N6 0.86 0.09 3.97; C7 0.13 0.40 5.19; H8 -0.94 0.51 5.01; H9 0.26 -0.42 5.93; H10 0.51 1.32 5.67; C11 -2.98 0.56 3.11; H12 -3.24 -0.46 2.80; H13 -3.10 0.64 4.21; H14 -3.72 1.24 2.65; N15 -1.63 0.90 2.71; C16 -1.29 2.27 3.11; H17 -1.90 3.01 2.56; H18 -0.24 2.50 2.89; H19 -1.45 2.42 4.20; C20 1.14 -2.78 2.72; H21 1.04 -3.86 2.51; H22 2.14 -2.46 2.40; H23 1.05 -2.62 3.81; N24 0.09 -2.03 2.00; C25 -1.21 -2.46 2.54; H26 -1.34 -3.55 2.40; H27 -1.29 -2.24 3.62; H28 -2.04 -1.98 2.00; C29 3.46 0.04 1.47; C30 4.08 1.24 1.96; H31 3.60 2.21 2.04; C32 5.42 0.94 2.31; H33 6.14 1.64 2.73; C34 5.67 -0.43 2.05; H35 6.60 -0.96 2.23; C36 4.46 -1.00 1.54; H37 4.26 -2.08 1.43; Ti(s) 0.22 1.17 -0.83; Ti(s) 0.52 -2.09 -0.18; Si(s) 2.19 -0.22 0.12; Ti(s) 4.99 0.55 -0.08"}}, "notes": ["Whatever has over nine atoms other than H is in a wider cell than the rest. Each energy is taken against its own cell's clean slab."], "doubts": ["Some of these results are doubtful; see the notes after them."], "notes_on_the_results": {"doubts": ["Ti(cyclo[CCHCHCHCH])(N(CH3)2)3* has a ring that lies on the slab, and holds its Ti by only one carbon, so it's well on the way to splitting."]}, "run_times": ["a search for a fragment's poses with the learned potential PET-MAD (165 atoms): 2,038 s on 16 vCPUs (AMD EPYC).", "a search for a step's saddles with the learned potential PET-MAD (165 atoms): 2,089 s on 16 vCPUs (AMD EPYC).", "rev-vdW-DF2 search for a saddle and its ends in our DFT code, with the learned potential PET-MAD choosing the steps, 2 runs (165 atoms): 1,456 to 1,947 s each on 16 vCPUs (AMD EPYC).", "rev-vdW-DF2 relaxation of a slab in our DFT code (128 atoms): 98 s on 16 vCPUs (AMD EPYC).", "rev-vdW-DF2 single point on a slab in our DFT code, with a search for lower electronic states, 3 runs (128 to 165 atoms): 168 to 641 s each on 16 vCPUs (AMD EPYC, Intel Xeon).", "r²SCAN+rVV10 single point on a slab in our DFT code, with a search for lower electronic states, 2 runs (128 to 165 atoms): 348 to 363 s each on 16 vCPUs (Intel Xeon).", "optB88-vdW single point on a slab in our DFT code, with a search for lower electronic states, 2 runs (128 to 165 atoms): 106 to 154 s each on 16 vCPUs (AMD EPYC, Intel Xeon).", "RPBE single point on a slab in our DFT code, with a search for lower electronic states, 2 runs (128 to 165 atoms): 49 to 92 s each on 16 vCPUs (AMD EPYC).", "searches for saddles and their ends with a learned potential, and not DFT (165 atoms): 38 s on one shared H100.", "rev-vdW-DF2 force constants of an adsorbate by finite differences in our DFT code, 7 runs (165 atoms): 1,598 to 3,567 s each on 16 vCPUs (AMD EPYC, Intel Xeon)."]}